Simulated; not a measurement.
{"formula": "C22H18N4O2S2", "space_group": "P-1", "property": "relaxed structure and formation energy", "method": {"name": "r²SCAN+rVV10", "program": "dft", "known_error": "On molecular and organic crystals with hydrogen in our tests, none with a Hubbard U, it put 14 formation energies 0.1 eV per atom below their measured enthalpies, and made volumes 5% too small, on average. Its competing phases and elements may have used any of our builds. Put on one zero, their energies agreed within 0.13 meV per atom in nine of ten, but about one magnetic run in fifty ended in another state."}, "notes": ["The hull is built from a list of measured and predicted phases of these elements, in the same method. Most of those were relaxed by a learned potential and then loosely by DFT, which in a few left the potential's cell as it was.", "The formation energy leaves out zero-point energy, which matters with so much hydrogen, and in our tests those of compounds rich in N–H bonds lay 0.06 to 0.19 eV per atom below their measured enthalpies.", "The cohesive energy is relative to free atoms, and not to free molecules.", "An organic compound can lie far above the hull and still keep, since its bonds change only over high barriers.", "The groups are judged by their atoms' distances, and leave out bonds to metals.", "A label such as C1 counts that element's sites, in the structure's order.", "The formation energy is relative to graphite, H₂ molecules, O₂ molecules, N₂ molecules and orthorhombic S₈.", "Our list of phases has no other structure of this formula, so none was compared.", "In a crystal of molecules, the gap in r²SCAN+rVV10 was typically 35 to 45% narrower than by G₀W₀ in our tests."], "structure": {"cell": {"a": 5.467, "b": 7.943, "c": 11.272, "alpha": 77.95, "beta": 90, "gamma": 92.02}, "sites": [["C", "2i", 0.0069, 0.2978, 0.4075], ["C", "2i", 0.0118, 0.3302, 0.9861], ["C", "2i", 0.087, 0.1501, 0.6503], ["C", "2i", 0.1171, 0.7512, 0.383], ["C", "2i", 0.1574, 0.6771, 0.5045], ["C", "2i", 0.1666, 0.6257, 0.9398], ["C", "2i", 0.1808, 0.4554, 0.9263], ["C", "2i", 0.2125, 0.201, 0.4402], ["C", "2i", 0.251, 0.1273, 0.5615], ["C", "2i", 0.3746, 0.4178, 0.844], ["C", "2i", 0.3813, 0.8201, 0.1998], ["H", "2i", 0.0144, 0.1986, 0.9737], ["H", "2i", 0.0275, 0.6468, 0.6871], ["H", "2i", 0.1163, 0.0908, 0.7444], ["H", "2i", 0.297, 0.7226, 0.8924], ["H", "2i", 0.3168, 0.6006, 0.5298], ["H", "2i", 0.3399, 0.1831, 0.3708], ["H", "2i", 0.3481, 0.591, 0.3116], ["H", "2i", 0.41, 0.0508, 0.5881], ["H", "2i", 0.3959, 0.1686, 0.9452], ["O", "2i", 0.458, 0.5307, 0.7609], ["N", "2i", 0.2828, 0.7132, 0.2965], ["N", "2i", 0.4525, 0.2514, 0.8671], ["S", "2i", 0.3269, 0.0303, 0.1555]], "relaxed_in": "r²SCAN+rVV10", "before_relaxation": {"source": "a measured one from the Crystallography Open Database", "space_group": "P-1", "cell": {"a": 5.769, "b": 7.919, "c": 11.534, "alpha": 75.96, "beta": 87, "gamma": 89.86}, "sites": [["C", "2i", 0.0015, 0.2828, 0.4135], ["C", "2i", 0.016, 0.3335, 0.9824], ["C", "2i", 0.0854, 0.169, 0.653], ["C", "2i", 0.1173, 0.7439, 0.3812], ["C", "2i", 0.1594, 0.6854, 0.5006], ["C", "2i", 0.1621, 0.6265, 0.9442], ["C", "2i", 0.1803, 0.459, 0.9271], ["C", "2i", 0.201, 0.197, 0.4469], ["C", "2i", 0.2439, 0.1401, 0.5658], ["C", "2i", 0.3746, 0.4253, 0.845], ["C", "2i", 0.3798, 0.8128, 0.1997], ["H", "2i", 0.0259, 0.2219, 0.97], ["H", "2i", 0.0274, 0.6796, 0.6672], ["H", "2i", 0.1148, 0.1304, 0.7336], ["H", "2i", 0.27, 0.7117, 0.9063], ["H", "2i", 0.2946, 0.6251, 0.5236], ["H", "2i", 0.3086, 0.1768, 0.3889], ["H", "2i", 0.3202, 0.5953, 0.3057], ["H", "2i", 0.3807, 0.0816, 0.5881], ["H", "2i", 0.3963, 0.1874, 0.931], ["O", "2i", 0.4547, 0.5411, 0.7628], ["N", "2i", 0.2814, 0.7027, 0.2948], ["N", "2i", 0.4551, 0.2579, 0.8674], ["S", "2i", 0.3275, 0.0254, 0.1572]]}}, "values": {"formation_energy_eV_per_atom": -0.096, "energy_above_hull_meV_per_atom": 194, "cohesive_energy_eV_per_atom": 5.15, "band_gap_eV": 2.02, "gap_is_direct": false, "least_direct_gap_eV": 2.03, "density_g_per_cm3": 1.51, "volume_Å3_per_atom": 9.97, "magnetic_order": "none", "covalent_groups_of_non_metals_per_formula_unit": {"C22H18N4O2S2": 1}, "dimensions_of_bonding": 0, "is_polar": false, "nearest_neighbours_Å": {"H–N": 1.02, "C–H": 1.08, "C–O": 1.23, "C–N": 1.33, "C–C": 1.38, "C–S": 1.68}, "neighbours": {"C1, C2, C3, C5, C6, C8 and C9": "1 H at 1.08 Å and 2 C at 1.38 to 1.40 Å (C–C–C 119 to 121°)", "C4": "2 C at 1.39 Å and 1 N at 1.42 Å", "C7": "3 C (2 at 1.40 and 1 at 1.49 Å)", "C10": "1 O at 1.23 Å, 1 N at 1.38 Å and 1 C at 1.49 Å", "C11": "2 N at 1.33 and 1.39 Å (116° apart) and 1 S at 1.68 Å", "H1, H2, H3, H4, H5, H6 and H8": "1 C at 1.08 Å", "H7": "1 N at 1.03 Å, facing 1 O at 1.77 Å (N–H···O 138°)", "H9": "1 N at 1.02 Å, facing 1 S at 2.42 Å (N–H···S 164°)", "O": "1 C at 1.23 Å", "N1 and N2": "1 H at 1.02 to 1.03 Å and 2 C at 1.33 to 1.42 Å (C–N–C 128°)", "S": "1 C at 1.68 Å"}, "lowest_mixture_of_other_formulas": [{"formula": "C", "share_of_atoms": 0.451}, {"formula": "(NH4)2S", "space_group": "Fm-3m", "share_of_atoms": 0.363, "formation_energy_eV_per_atom": -0.377, "structure_is_from": "OQMD"}, {"formula": "(NH4)2CO3·H2O", "space_group": "Pnma", "share_of_atoms": 0.118, "formation_energy_eV_per_atom": -0.855, "structure_is_from": "OQMD"}, {"formula": "H2O", "space_group": "R-3", "share_of_atoms": 0.042, "formation_energy_eV_per_atom": -1.067, "structure_is_from": "the Materials Project"}, {"formula": "(NH4)2S5", "space_group": "P2_1/c", "share_of_atoms": 0.026, "formation_energy_eV_per_atom": -0.3, "structure_is_from": "the Materials Project"}], "energy_above_that_mixture_meV_per_atom": 194}, "measured": ["Measured at an unlisted temperature: a = 5.769 Å, b = 7.919 Å, c = 11.534 Å, α = 75.96°, β = 87.00° and γ = 89.86° (Hung et al., Acta Crystallographica E, 2010; COD 2224909). The relaxed volume is 6.3% smaller. In the measured cell, the relaxed fractional coordinates put every atom but H within 0.16 Å of its measured place, and every H within 0.31 Å. A measured place of H is often rough, above all where it was found with X-rays, which hardly see H and put it too near the atom that it is bonded to.", "Measured: volume 10.63 Å³/atom (273 K, diffraction)."], "notes_on_the_results": {"notes": ["DFT reaches this structure both by itself and after a learned potential has taken the relaxation's first steps. No distortion of lower symmetry was looked for, except any that an order of spins or orbitals brings, so the crystal may be unstable against one.", "Its volume ends 6% smaller than in the measured structure from which it began. The calculation leaves out thermal and zero-point expansion.", "The strongest bonds, judged by their lengths, form separate C₂₂H₁₈O₂N₄S₂ groups, and the shortest contact between those is H–H at 2.31 Å. Between atoms other than H it is C–O at 3.26 Å.", "No moments survive from a start with parallel spins.", "The band gap is indirect, from the zone-boundary point k = (0, 0.5, 0) to the zone-boundary point k = (0.5, −0.5, 0). The least direct gap lies at the zone-boundary point k = (−0.5, 0.5, 0.5). Here k is in the reciprocal axes of the conventional cell."]}, "run_times": {"relaxation_and_ground_state": ["The learned potential PET-MAD, first guess at the structure, which DFT may not use (48 atoms): 43 s on 4 vCPUs (AMD EPYC).", "r²SCAN+rVV10 single point, 2 runs (48 atoms, 24 k-points, spin-polarised): 13 to 17 s each on 16 vCPUs (AMD EPYC).", "r²SCAN+rVV10 relaxation, 5 runs (48 atoms): from 9 s (18 k-points, 2 steps) to 32 s (24 k-points, 15 steps) on 16 vCPUs (AMD EPYC), summing to 95 s.", "r²SCAN+rVV10 single point with band energies, 2 runs (48 atoms, 24 k-points): 21 s (bands at 67 k-points) and 40 s (bands at 110 k-points) on 16 vCPUs (AMD EPYC).", "Together these used 52 vCPU-minutes."]}}